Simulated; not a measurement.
{"material": "amorphous Sb₄₅Ge₂₅Te₁₆Se₁₄", "family": "selector and phase-change alloys", "design": {"base": "Sb", "second": "Se", "second_percent": 14, "third": "Ge", "third_percent": 25, "fourth": "Te", "fourth_percent": 16}, "nominal_atomic_percent": {"Ge": 25.0, "Sb": 45.0, "Se": 14.0, "Te": 16.0}, "method": "One cell of this glass, which learned potentials quenched from the melt and DFT then relaxed. One cell's values scatter about the glass's. The melts were cooled under a load, which was chosen to bring six trial glasses near their measured densities. So fast a quench leaves more disorder than a real glass has, and the composition may really crystallise or unmix. VASP then calculated the cells in r²SCAN+rVV10 at one k-point, without spin. A cell counts as relaxed if no force is over 0.15 eV/Å. A learned potential proposes how the ions follow a strain or a field, and directions in which it slides are pinned. That can leave one cell's modulus a fifth too high. The moduli are Voigt's averages, an upper bound. Neighbours are counted within 0.4 Å of the sum of their covalent radii but not across four-membered rings, and their means are over the atoms. The mean bond length averages each kind of bond's median. The formation energy is from the elements' crystals and molecules, whose runs had their own cutoff and k-meshes, with no correction. The electrons' responses are plain r²SCAN's. The spectrum is of independent electrons on a finer mesh, with the empty bands raised by HSE06's shift. Tauc's line is fitted where α is 100,000 to 400,000 per cm. The index is at 1550 nm, from that spectrum alone. The index leaves out the defects' absorption, below the Tauc gap or under 0.25 eV in r²SCAN. A nearly gapless cell's index can be a fifth from the others'.", "check_against_measurements": {"summary": "Against measurements on chalcogenide films and glasses, this method's mean error, and its root-mean-square error in a change, were: density 3% low and 4% (32 cases, and 1 with no value); Young's modulus 14% low and 20% (32 cases); index 7% high and 11% (18 cases); dielectric constant κ 4% high and 24% (8 cases, and 2 with no value); Tauc gap 22% low and 29% (27 cases). Over amorphous materials of all sorts, they were 1% high and 2% for 50 bond lengths, and 1% high and 13% for 53 coordination numbers. Between like materials the Tauc gap did no better than predicting no change. There were too few cases to judge dielectric constant κ. No formation energy or thermal conductivity was compared.", "properties": {"density": {"bar": "met", "least_change_taken_as_resolved": "10%"}, "Young's modulus": {"bar": "missed, with an error in a change of 20%, against a bar of 13% and 44% for predicting no change", "least_change_taken_as_resolved": "22%"}, "refractive index": {"bar": "missed, with an error in a change of 11%, against a bar of 3.5% and 22% for predicting no change", "least_change_taken_as_resolved": "13%"}, "mean bond length": {"bar": "missed, with an error in a change of 2.7% among films, against a bar of 2% and 22% for predicting no change", "least_change_taken_as_resolved": "4%"}, "mean coordination number": {"bar": "missed, with an error in a change of 13% (15% among films), against a bar of 10% and 69% for predicting no change", "least_change_taken_as_resolved": "17%"}}, "failed": {"Tauc gap, between like materials": "an error in a change of 29%, against a bar of 9% and 24% for predicting no change"}}, "atoms_in_the_cell": {"Ge": 25, "Sb": 46, "Se": 14, "Te": 16}, "density_g_per_cm3": 5.744, "youngs_modulus_gpa": 35.077, "mean_coordination": 3.05, "mean_bond_length_angstrom": 2.741, "formation_energy_ev_per_atom": 0.049, "refractive_index": 5.695, "tauc_gap_ev": 0.314, "bulk_modulus_gpa": 24.173, "shear_modulus_gpa": 13.94, "hse06_gap_between_levels_at_gamma_ev": 0.538, "failures": ["It gave no response to a field. The electrons didn't reach self-consistency."], "structure_from_the_learned_potential": {"cubic_cell_side_angstrom": 14.406, "positions_angstrom": {"Ge": [[1.947, 8.736, 9.381], [11.028, 2.437, 11.132], [10.236, 12.699, 1.843], [13.849, 4.602, 12.809], [11.378, 13.277, 12.701], [12.321, 4.726, 8.922], [3.547, 1.059, 1.474], [3.927, 14.177, 5.283], [2.798, 7.59, 11.392], [3.577, 11.82, 10.987], [8.828, 4.605, 3.896], [5.024, 6.523, 13.97], [13.988, 9.479, 9.004], [6.998, 13.322, 7.016], [4.337, 8.7, 13.019], [4.765, 6.176, 8.237], [4.132, 5.661, 10.556], [11.093, 10.625, 10.149], [13.15, 13.625, 11.036], [8.356, 12.929, 9.072], [2.872, 3.432, 10.641], [6.211, 5.918, 11.922], [0.913, 13.464, 12.066], [13.231, 1.582, 10.374], [0.638, 2.82, 11.627]], "Sb": [[11.688, 1.828, 0.139], [13.491, 2.195, 7.806], [8.236, 0.441, 5.159], [4.352, 7.459, 4.015], [14.005, 11.391, 3.773], [8.051, 13.266, 0.4], [7.587, 7.651, 5.996], [5.688, 5.801, 2.05], [13.933, 8.599, 6.439], [11.64, 7.512, 13.754], [8.798, 7.384, 14.119], [5.527, 3.863, 7.06], [7.554, 3.658, 12.016], [12.984, 12.029, 8.89], [11.653, 5.9, 1.782], [10.1, 1.431, 2.479], [4.025, 1.112, 11.504], [10.853, 1.423, 6.514], [7.972, 7.813, 11.349], [3.43, 3.868, 1.939], [12.537, 13.921, 4.875], [1.843, 1.367, 5.076], [7.726, 10.381, 14.264], [3.279, 10.295, 0.456], [2.704, 7.474, 7.127], [9.547, 0.807, 12.752], [10.046, 7.935, 7.58], [2.269, 7.522, 1.932], [0.999, 5.191, 7.104], [10.846, 12.103, 6.357], [12.682, 10.047, 0.34], [3.226, 4.577, 13.567], [1.046, 0.499, 2.478], [12.569, 13.473, 0.674], [5.939, 12.428, 2.505], [6.229, 10.175, 11.81], [9.704, 4.541, 14.391], [8.13, 4.894, 6.459], [0.229, 14.086, 6.802], [4.139, 11.543, 4.748], [7.89, 3.167, 1.857], [8.896, 12.259, 4.139], [1.822, 1.176, 13.41], [11.422, 5.044, 11.693], [1.019, 5.078, 2.847], [9.592, 2.898, 8.899]], "Se": [[8.981, 10.556, 8.975], [0.028, 5.782, 9.476], [3.401, 10.541, 8.925], [6.309, 11.171, 6.222], [10.599, 10.264, 1.827], [1.69, 12.381, 2.589], [2.17, 13.757, 10.025], [10.362, 14.219, 8.921], [10.531, 11.036, 12.461], [12.162, 8.47, 10.241], [5.906, 9.768, 1.717], [6.325, 7.971, 8.306], [13.872, 4.098, 0.824], [0.899, 10.87, 5.939]], "Te": [[11.817, 6.0, 6.511], [2.405, 2.915, 8.099], [4.8, 0.068, 7.715], [1.354, 10.915, 12.565], [7.176, 13.413, 11.271], [3.571, 4.867, 4.93], [9.036, 5.686, 9.452], [5.516, 2.52, 13.655], [11.258, 3.417, 4.194], [0.975, 6.755, 13.155], [14.096, 8.622, 2.588], [5.527, 0.969, 3.524], [9.266, 7.061, 3.143], [6.763, 2.384, 9.513], [4.354, 12.959, 0.102], [11.426, 9.512, 5.363]]}}, "structure_relaxed_by_dft": {"cubic_cell_side_angstrom": 14.508, "positions_angstrom": {"Ge": [[1.958, 8.789, 9.489], [11.057, 2.475, 11.259], [10.389, 12.867, 1.91], [13.999, 4.681, 12.89], [11.386, 13.403, 12.732], [12.421, 4.782, 9.089], [3.449, 0.861, 1.236], [3.946, 14.146, 5.293], [2.797, 7.582, 11.483], [3.49, 11.93, 11.057], [9.023, 4.76, 3.927], [5.01, 6.588, 14.149], [14.122, 9.651, 9.134], [6.969, 13.338, 7.026], [4.306, 8.757, 13.108], [4.877, 6.193, 8.285], [4.267, 5.732, 10.634], [11.173, 10.738, 10.179], [13.201, 13.826, 11.087], [8.433, 12.997, 9.078], [3.027, 3.482, 10.619], [6.282, 6.045, 12.102], [0.847, 13.616, 12.214], [13.307, 1.705, 10.404], [0.715, 2.999, 11.552]], "Sb": [[11.679, 1.823, 0.075], [13.49, 2.235, 7.788], [8.131, 0.387, 5.134], [4.116, 7.647, 4.106], [13.934, 11.439, 3.845], [8.128, 13.459, 0.532], [7.641, 7.801, 6.029], [5.698, 6.047, 2.192], [14.042, 8.727, 6.576], [11.682, 7.605, 13.839], [8.809, 7.528, 14.417], [5.69, 3.877, 7.005], [7.653, 3.795, 11.999], [13.07, 12.191, 8.934], [11.82, 5.793, 1.608], [10.118, 1.541, 2.488], [4.115, 1.127, 11.502], [10.87, 1.461, 6.757], [8.058, 7.968, 11.611], [3.743, 3.825, 2.039], [12.69, 13.949, 4.785], [1.928, 1.323, 5.0], [7.825, 10.626, 14.284], [3.112, 10.345, 0.41], [2.729, 7.466, 7.257], [9.454, 0.753, 12.869], [10.133, 8.005, 7.665], [1.961, 7.525, 2.091], [1.095, 5.126, 7.171], [10.953, 12.248, 6.392], [12.903, 9.873, 0.837], [3.321, 4.522, 13.777], [1.004, 0.39, 2.469], [12.67, 13.631, 0.547], [5.913, 12.371, 2.555], [6.199, 10.284, 11.87], [9.364, 4.634, 14.317], [8.249, 5.035, 6.442], [0.247, 14.282, 6.783], [4.041, 11.516, 4.702], [7.875, 3.352, 1.948], [9.003, 12.289, 4.168], [1.92, 1.274, 13.394], [11.52, 5.162, 11.742], [1.2, 4.848, 2.86], [9.857, 3.216, 8.87]], "Se": [[9.073, 10.624, 8.948], [0.156, 5.596, 9.595], [3.407, 10.614, 8.999], [6.413, 11.212, 5.981], [10.631, 10.391, 1.897], [1.597, 12.381, 2.657], [2.08, 13.881, 10.125], [10.489, 14.227, 9.045], [10.633, 11.14, 12.487], [12.297, 8.618, 10.347], [6.042, 9.863, 1.643], [6.37, 8.058, 8.316], [14.099, 4.034, 0.781], [0.794, 11.0, 6.013]], "Te": [[11.952, 6.069, 6.706], [2.62, 2.896, 8.101], [4.682, 14.302, 7.791], [1.289, 11.008, 12.668], [7.229, 13.414, 11.27], [3.553, 5.005, 4.992], [9.075, 5.899, 9.708], [5.589, 2.573, 13.652], [11.355, 3.408, 4.325], [0.925, 6.895, 13.259], [13.715, 7.952, 2.874], [5.675, 0.895, 3.686], [9.771, 7.145, 3.247], [7.18, 2.244, 9.034], [4.397, 12.964, 0.103], [11.547, 9.604, 5.443]]}}, "run_times": ["melt and quench on a learned NEP in LAMMPS, and an anneal on PET-MAD-S 1.6, 6 runs (99 to 101 atoms): 1,115 to 1,563 s each on 4 vCPUs (AMD EPYC).", "r²SCAN+rVV10 relaxation in VASP, 6 runs (99 to 101 atoms): 308 to 3,507 s each on 16 vCPUs (AMD EPYC, Intel Xeon).", "r²SCAN response to a field in VASP (99 atoms): 6,851 s on 16 vCPUs (AMD EPYC).", "r²SCAN+rVV10 force constants in VASP (99 atoms): 702 s on 16 vCPUs (AMD EPYC).", "r²SCAN+rVV10 elastic constants in VASP, 6 runs (99 to 101 atoms): 770 to 1,296 s each on 16 vCPUs (AMD EPYC, Intel Xeon).", "HSE06 levels in VASP, 4 runs (99 to 101 atoms): 141 to 212 s each on 16 vCPUs (AMD EPYC, Intel Xeon).", "r²SCAN optical spectrum in VASP, 4 runs (99 to 101 atoms): 391 to 794 s each on 16 vCPUs (AMD EPYC, Intel Xeon).", "r²SCAN response to a field in VASP, with no result, 3 runs: 79 to 6,250 s each on 16 vCPUs (AMD EPYC, Intel Xeon)."]}